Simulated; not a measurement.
{"material": "amorphous Si₀.₈La₀.₂O₁.₉ on Ge", "family": "amorphous insulators on silicon, germanium and other cubic channels", "design": {"channel": "Ge", "host": "Si", "guest": "La", "share": 0.2, "nitrogen": 0}, "what": "one cell of amorphous Si₀.₈La₀.₂O₁.₉", "formula": "La8O76Si32", "method": "Quenched from the melt with the learned potential PET-MAD, which also gave the vibrations, and relaxed with its cell in r²SCAN (our DFT code). The gap with vibrations is from one snapshot, so its difference from the gap at rest is noisy. A gap is at Γ. It passes over one filled level for every 20 anions, and up to as many empty ones that are spread over fewer than ten atoms. The optical permittivity is from r²SCAN in VASP.", "check_against_measurements": {"summary": "This method failed its check, against internal photoemission from one group on 12 channels and photoemission from seven groups on silicon. Between channels, a change in the insulator's conduction edge over the channel's valence edge was 0.68 eV off (root mean square), where 0.5 was allowed and predicting no change gives 0.70. A change of insulator was 0.69 eV off for electrons, against 0.64, and 0.87 for holes, against 0.92. Without silica, both were about twice as far off as predicting no change. Against internal photoemission, the conduction edges of insulators other than silica lay 0.5 eV too low on silicon, on average, and 0.5 eV too high on germanium. Barriers for holes were 0.7 eV too high on average, and Al₂O₃'s and HfO₂'s on silicon 0.9 to 2.3 eV too high. Nine of the alloy channels weren't compared, SiGe among them. The channel's gap, which the barrier for electrons subtracts, is unchecked, as are the density, the permittivity and the bonds.", "properties": {}}, "caveats": ["By our own rule, a cell is partly crystallised if its cations' strongest Bragg peak is over half a perfect crystal's. Glassy ones have 0.15 to 0.4 of it, and some lie between.", "The hybrid's gaps of these glasses can miss those of real films by about 2 eV either way. Silica's is 9.9 eV against a measured 8.9 (Afanas'ev and Stesmans, 2000)."], "quench_ps": 13.8, "partly_crystallised": false, "density_g_cm3": 3.185, "optical_permittivity_zz": 2.58, "gap_ev": {"r2scan": 5.115, "hse06": 6.181, "dielectric_dependent_pbe0": 8.28, "dielectric_dependent_pbe0_with_vibrations": 7.98}, "cations": {"La": {"anions_around": 6.875, "median_bond_angstrom": 2.586}, "Si": {"anions_around": 4.031, "median_bond_angstrom": 1.625}}, "largest_force_left_ev_angstrom": 0.117, "structure_from_learned_potential": {"lattice_angstrom": [[11.923, 0.0, 0.0], [0.0, 11.923, 0.0], [0.0, 0.0, 11.923]], "sites_fractional": [["La", 0.8866, 0.0037, 0.5416], ["O", 0.7709, 0.0269, 0.9312], ["O", 0.6628, 0.4066, 0.1431], ["O", 0.3832, 0.9754, 0.6261], ["O", 0.5625, 0.3376, 0.3387], ["O", 0.0261, 0.918, 0.8214], ["Si", 0.1399, 0.8184, 0.5527], ["La", 0.2586, 0.4147, 0.2835], ["O", 0.2936, 0.3626, 0.8058], ["Si", 0.5509, 0.8745, 0.3733], ["O", 0.2354, 0.459, 0.0816], ["O", 0.0356, 0.4829, 0.5073], ["Si", 0.5375, 0.2244, 0.8341], ["Si", 0.5108, 0.8214, 0.8611], ["O", 0.5475, 0.8085, 0.1804], ["O", 0.9663, 0.1761, 0.0789], ["O", 0.7974, 0.5671, 0.0651], ["Si", 0.1002, 0.1728, 0.4406], ["O", 0.4921, 0.1432, 0.5423], ["O", 0.0075, 0.2742, 0.4291], ["Si", 0.2641, 0.7508, 0.1308], ["La", 0.8951, 0.8032, 0.7534], ["O", 0.7987, 0.1874, 0.4439], ["O", 0.2342, 0.79, 0.2576], ["La", 0.3522, 0.3208, 0.9994], ["Si", 0.1527, 0.5497, 0.0242], ["O", 0.0168, 0.5362, 0.025], ["O", 0.2896, 0.1622, 0.1284], ["O", 0.8744, 0.2615, 0.2517], ["O", 0.5765, 0.4089, 0.5298], ["O", 0.5958, 0.9726, 0.2825], ["O", 0.1848, 0.5404, 0.8909], ["O", 0.8019, 0.8231, 0.5406], ["O", 0.3752, 0.3328, 0.4714], ["Si", 0.3051, 0.9141, 0.7196], ["Si", 0.599, 0.4093, 0.662], ["O", 0.3766, 0.6711, 0.1384], ["O", 0.1012, 0.6939, 0.511], ["O", 0.7441, 0.5642, 0.2738], ["Si", 0.0163, 0.4527, 0.6352], ["Si", 0.8931, 0.4914, 0.0077], ["O", 0.1182, 0.0614, 0.9618], ["Si", 0.8189, 0.9214, 0.0059], ["O", 0.1112, 0.0413, 0.1791], ["O", 0.7312, 0.414, 0.6976], ["O", 0.9385, 0.9614, 0.0615], ["Si", 0.8794, 0.2834, 0.3872], ["La", 0.3478, 0.018, 0.9927], ["O", 0.9718, 0.3287, 0.6719], ["O", 0.1388, 0.4714, 0.6901], ["La", 0.6176, 0.1517, 0.3821], ["Si", 0.9877, 0.2617, 0.7932], ["Si", 0.9674, 0.2929, 0.1547], ["Si", 0.7123, 0.7336, 0.4961], ["O", 0.0278, 0.8801, 0.5944], ["Si", 0.6971, 0.5383, 0.1508], ["O", 0.5965, 0.009, 0.6898], ["O", 0.612, 0.9086, 0.8654], ["Si", 0.0963, 0.0285, 0.828], ["Si", 0.5091, 0.0187, 0.592], ["Si", 0.5011, 0.7075, 0.1033], ["O", 0.1683, 0.6727, 0.0772], ["Si", 0.0322, 0.0568, 0.0709], ["O", 0.39, 0.8797, 0.8241], ["O", 0.4173, 0.1628, 0.8425], ["O", 0.4197, 0.844, 0.3703], ["O", 0.0464, 0.1394, 0.7654], ["O", 0.7678, 0.6102, 0.4806], ["O", 0.1884, 0.188, 0.3319], ["O", 0.4409, 0.3595, 0.1602], ["O", 0.4969, 0.7603, 0.9791], ["O", 0.5671, 0.9539, 0.4853], ["O", 0.5567, 0.2997, 0.9445], ["O", 0.6435, 0.7771, 0.3856], ["O", 0.5258, 0.7229, 0.774], ["O", 0.1654, 0.5594, 0.3442], ["Si", 0.8083, 0.5108, 0.7545], ["O", 0.5862, 0.6047, 0.114], ["O", 0.4286, 0.5106, 0.3629], ["Si", 0.0671, 0.5902, 0.427], ["Si", 0.2222, 0.1025, 0.231], ["O", 0.7304, 0.9163, 0.1123], ["O", 0.9479, 0.6048, 0.3584], ["O", 0.2839, 0.8602, 0.0561], ["O", 0.0805, 0.343, 0.1947], ["O", 0.2272, 0.0101, 0.7817], ["O", 0.9216, 0.5415, 0.6848], ["O", 0.2297, 0.8181, 0.6615], ["O", 0.2986, 0.0031, 0.287], ["O", 0.7341, 0.6279, 0.7532], ["O", 0.2133, 0.8792, 0.4547], ["O", 0.6151, 0.2026, 0.1862], ["O", 0.0808, 0.3412, 0.8601], ["O", 0.8499, 0.4805, 0.8788], ["Si", 0.8275, 0.5441, 0.3787], ["Si", 0.6005, 0.9312, 0.1476], ["O", 0.5364, 0.3029, 0.7191], ["O", 0.8332, 0.4108, 0.4079], ["O", 0.5227, 0.0036, 0.0684], ["O", 0.6125, 0.7068, 0.5851], ["Si", 0.6873, 0.0097, 0.8026], ["O", 0.0294, 0.059, 0.4363], ["Si", 0.1772, 0.4295, 0.8129], ["Si", 0.2895, 0.8784, 0.3432], ["Si", 0.6051, 0.6449, 0.703], ["La", 0.3312, 0.2381, 0.6338], ["O", 0.8317, 0.812, 0.9314], ["O", 0.8737, 0.2456, 0.8588], ["O", 0.5446, 0.5244, 0.7084], ["O", 0.7982, 0.975, 0.7274], ["La", 0.7475, 0.2174, 0.9991], ["O", 0.1747, 0.1917, 0.5508], ["O", 0.8884, 0.3678, 0.0661], ["Si", 0.4797, 0.4097, 0.4295], ["Si", 0.5651, 0.3279, 0.1993], ["O", 0.6481, 0.1442, 0.8309]]}, "structure_after_r2scan": {"lattice_angstrom": [[11.31, -0.258, 0.184], [-0.258, 12.217, 0.084], [0.184, 0.084, 12.18]], "sites_fractional": [["La", 0.8573, 0.9895, 0.5326], ["O", 0.7557, 0.0011, 0.9188], ["O", 0.5996, 0.4886, 0.2137], ["O", 0.4202, 0.0146, 0.6445], ["O", 0.5304, 0.3256, 0.3504], ["O", 0.0379, 0.9212, 0.8117], ["Si", 0.1419, 0.8348, 0.5486], ["La", 0.2527, 0.4328, 0.3257], ["O", 0.2742, 0.3508, 0.7982], ["Si", 0.5649, 0.8709, 0.3987], ["O", 0.2033, 0.4794, 0.1451], ["O", 0.0592, 0.4922, 0.5285], ["Si", 0.518, 0.2121, 0.8464], ["Si", 0.5106, 0.8185, 0.834], ["O", 0.5165, 0.8518, 0.1629], ["O", 0.934, 0.1416, 0.0753], ["O", 0.7685, 0.5189, 0.0641], ["Si", 0.0921, 0.1654, 0.4237], ["O", 0.5238, 0.1409, 0.4942], ["O", 0.0323, 0.2885, 0.4152], ["Si", 0.2712, 0.7569, 0.1096], ["La", 0.9054, 0.797, 0.7437], ["O", 0.7982, 0.2216, 0.4189], ["O", 0.2603, 0.7806, 0.2407], ["La", 0.299, 0.3152, 0.0259], ["Si", 0.1439, 0.5473, 0.0518], ["O", 0.0013, 0.5324, 0.0381], ["O", 0.309, 0.1401, 0.122], ["O", 0.915, 0.2759, 0.2376], ["O", 0.5741, 0.3931, 0.5459], ["O", 0.6408, 0.9488, 0.3036], ["O", 0.2019, 0.4968, 0.9366], ["O", 0.792, 0.7898, 0.5628], ["O", 0.3518, 0.3274, 0.5051], ["Si", 0.3202, 0.9385, 0.7129], ["Si", 0.5795, 0.3866, 0.6767], ["O", 0.3917, 0.6852, 0.0913], ["O", 0.107, 0.7035, 0.5505], ["O", 0.7903, 0.607, 0.2567], ["Si", 0.0152, 0.4622, 0.6515], ["Si", 0.8816, 0.4692, 0.0059], ["O", 0.1186, 0.0708, 0.9516], ["Si", 0.8171, 0.9015, 0.9874], ["O", 0.104, 0.0314, 0.1659], ["O", 0.7148, 0.397, 0.7173], ["O", 0.9468, 0.9374, 0.0331], ["Si", 0.9002, 0.3044, 0.3673], ["La", 0.4046, 0.0132, 0.0115], ["O", 0.9816, 0.3325, 0.6746], ["O", 0.1181, 0.5013, 0.7346], ["La", 0.635, 0.163, 0.3323], ["Si", 0.9781, 0.2559, 0.7897], ["Si", 0.9755, 0.2656, 0.1178], ["Si", 0.6968, 0.7046, 0.5125], ["O", 0.0239, 0.8946, 0.5829], ["Si", 0.6974, 0.574, 0.1633], ["O", 0.6566, 0.0686, 0.6588], ["O", 0.6149, 0.8926, 0.7774], ["Si", 0.1019, 0.0368, 0.822], ["Si", 0.5472, 0.0458, 0.5792], ["Si", 0.5192, 0.7468, 0.0812], ["O", 0.1661, 0.6782, 0.0636], ["Si", 0.0288, 0.043, 0.0567], ["O", 0.3862, 0.879, 0.8137], ["O", 0.3874, 0.1676, 0.8872], ["O", 0.426, 0.8589, 0.3799], ["O", 0.0589, 0.1492, 0.7615], ["O", 0.7481, 0.5903, 0.4698], ["O", 0.1857, 0.1719, 0.3145], ["O", 0.4092, 0.3644, 0.1745], ["O", 0.5312, 0.8164, 0.9647], ["O", 0.5937, 0.9404, 0.5082], ["O", 0.5727, 0.2941, 0.9339], ["O", 0.6299, 0.7582, 0.4078], ["O", 0.4985, 0.694, 0.7955], ["O", 0.1876, 0.5924, 0.3744], ["Si", 0.792, 0.4996, 0.7637], ["O", 0.628, 0.6735, 0.1081], ["O", 0.4261, 0.4996, 0.3979], ["Si", 0.0828, 0.6089, 0.4591], ["Si", 0.2221, 0.0876, 0.2189], ["O", 0.7415, 0.8903, 0.1064], ["O", 0.9622, 0.6319, 0.3946], ["O", 0.2838, 0.871, 0.0438], ["O", 0.1131, 0.28, 0.1025], ["O", 0.2374, 0.0304, 0.7659], ["O", 0.9008, 0.5365, 0.6791], ["O", 0.248, 0.8547, 0.6376], ["O", 0.3006, 0.992, 0.2713], ["O", 0.7101, 0.6061, 0.7711], ["O", 0.1983, 0.8697, 0.4291], ["O", 0.6308, 0.2768, 0.173], ["O", 0.0566, 0.3367, 0.8706], ["O", 0.8533, 0.473, 0.877], ["Si", 0.8413, 0.5624, 0.372], ["Si", 0.6297, 0.9387, 0.1685], ["O", 0.5147, 0.2715, 0.723], ["O", 0.8635, 0.4321, 0.3722], ["O", 0.5951, 0.0557, 0.122], ["O", 0.5907, 0.6691, 0.6012], ["Si", 0.6979, 0.0092, 0.7834], ["O", 0.9898, 0.0718, 0.4146], ["Si", 0.1655, 0.4232, 0.8305], ["Si", 0.295, 0.8716, 0.3295], ["Si", 0.5768, 0.6152, 0.7214], ["La", 0.2939, 0.2186, 0.6518], ["O", 0.8206, 0.7951, 0.9152], ["O", 0.8521, 0.22, 0.8398], ["O", 0.5147, 0.4933, 0.7257], ["O", 0.824, 0.9736, 0.7229], ["La", 0.7275, 0.1948, 0.9976], ["O", 0.1651, 0.1573, 0.5329], ["O", 0.8886, 0.341, 0.0436], ["Si", 0.4695, 0.3927, 0.4564], ["Si", 0.5412, 0.3666, 0.2183], ["O", 0.6003, 0.1023, 0.8492]]}, "run_times": ["r²SCAN and HSE06 on the channel's crystal in our DFT code (8 atoms): 44 s on 16 vCPUs (Intel Xeon).", "melt, quench and vibrations of the glass with PET-MAD, 6 runs (116 atoms): 2,178 to 2,872 s each on 4 vCPUs (AMD EPYC).", "r²SCAN relaxation of the glass in our DFT code, 6 runs (116 atoms): 149 to 492 s each on 16 vCPUs (AMD EPYC).", "levels of the glass in our DFT code, once with HSE06 and twice with dielectric-dependent PBE0, 6 runs (116 atoms): 288 to 485 s each on 16 vCPUs (AMD EPYC, Intel Xeon).", "melt and quench of the insulator on the channel with PET-MAD, 10 runs (249 atoms): 640 to 3,905 s each on 16 vCPUs (AMD EPYC, Intel Xeon).", "r²SCAN relaxation of the stack in our DFT code, 10 runs (249 atoms): 284 to 682 s each on 16 vCPUs (AMD EPYC, Intel Xeon)."]}